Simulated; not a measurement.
{"formula": "Pd14ZnAl", "space_group": "P4/mmm", "property": "electric field gradients and quadrupole couplings", "method": {"name": "r²SCAN", "program": "our DFT code", "known_error": "In our tests on 74 crystals, 83 quadrupole couplings of various elements lay typically 10% from the measured ones, and within 25% four times in five, though small ones can be far off."}, "notes": ["The gradients are for atoms at rest. Vzz is the tensor's principal value of largest size. A coupling is the size of eQVzz/h, for the isotope's tabulated quadrupole moment Q (Stone, IAEA, INDC(NDS)-0833, 2021). A site's number counts its element's sites in the structure's order."], "caution": "Some of these results are doubtful; see the notes after them.", "values": {"sites": {"Pd1": {"Vzz_1e21_V_per_m2": -3.35, "asymmetry": 0.0, "isotope": "105Pd", "quadrupole_coupling_size_MHz": 53.4, "highest_NQR_line_MHz": 16.0}, "Pd2": {"Vzz_1e21_V_per_m2": -3.21, "asymmetry": 0.0, "isotope": "105Pd", "quadrupole_coupling_size_MHz": 51.2, "highest_NQR_line_MHz": 15.4}, "Pd3": {"Vzz_1e21_V_per_m2": -1.55, "asymmetry": 0.68, "isotope": "105Pd", "quadrupole_coupling_size_MHz": 24.7, "highest_NQR_line_MHz": 6.88}, "Pd4": {"Vzz_1e21_V_per_m2": null}, "Pd5": {"Vzz_1e21_V_per_m2": 1.12, "asymmetry": 0.72, "isotope": "105Pd", "quadrupole_coupling_size_MHz": 17.8, "highest_NQR_line_MHz": 4.93}, "Zn": {"Vzz_1e21_V_per_m2": -0.38, "asymmetry": 0.0, "isotope": "67Zn", "quadrupole_coupling_size_MHz": 1.13, "highest_NQR_line_MHz": 0.34}, "Al": {"Vzz_1e21_V_per_m2": -0.41, "asymmetry": 0.0, "Vzz_axis": "along c", "isotope": "27Al", "quadrupole_coupling_size_MHz": 1.47, "highest_NQR_line_MHz": 0.441}}}, "structure": {"cell": {"a": 5.524, "c": 7.709}, "sites": [["Pd", "1a", 0, 0, 0], ["Pd", "1c", 0.5, 0.5, 0], ["Pd", "2e", 0, 0.5, 0.5], ["Pd", "2f", 0, 0.5, 0], ["Pd", "8r", 0.2511, 0.2511, 0.2575], ["Zn", "1b", 0, 0, 0.5], ["Al", "1d", 0.5, 0.5, 0.5]], "relaxed_in": "r²SCAN", "starting_structure": "a calculated one from the Alexandria database"}, "ground_state": {"method": "r²SCAN", "program": "our DFT code", "energy_above_hull_meV_per_atom": 10, "magnetic_order": "none"}, "notes_on_the_results": {"notes": ["In 10²¹ V/m², Vzz comes out as +0.35 (asymmetry 0.80) at Pd4. That isn't given as a value, since it changes much with the k-points.", "By Löwdin's projections, Al's p orbital along the axis of Vzz holds 0.72 electrons, and the two across it 0.70 each on average. These counts move charge from anions to cations, so they compare only between sites with like neighbours, and to about 0.03 electron. In our tests an imbalance of under 0.2 electron followed the gradient poorly.", "The gradient at Pd1, Pd2, Pd3 and Pd5 is what is left of large parts that cancel. In our repeats of gradients over 0.3 × 10²¹ V/m² that passed our other checks, our DFT code's and VASP's sizes differed by over a quarter at 3 of 36 sites of Pd and 12 of 55 of Pt.", "At Pd1, Pd2, Pd3, Pd5 and Zn, a coarser mesh of k-points may change the gradient by up to a quarter, or by 0.04 × 10²¹ V/m² where it is small."]}, "run_times": {"this_property": ["Our DFT code, r²SCAN single point with electric field gradients (16 atoms, 768 k-points): 20 s on 16 vCPUs (AMD EPYC).", "Our DFT code, r²SCAN single point with electric field gradients (16 atoms, 392 k-points): 32 s on 4 vCPUs (AMD EPYC).", "Our DFT code, r²SCAN single point (16 atoms, 864 k-points): 28 s on 16 vCPUs (AMD EPYC).", "Together these used 15 vCPU-minutes."]}}